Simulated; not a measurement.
{"defect": "interstitial O", "place": "3.8 Å into the amorphous Al₂O₃ from interface 1, the Ga face, (0001), of GaN under Al₂O₃", "stack": "Al₂O₃ on GaN(0001)", "series": ["interstitial O in a stack of Al₂O₃ on GaN(0001), by its depth at interface 1, the Ga face, (0001), of GaN under Al₂O₃"], "model": "The clean cell has 285 atoms and is 11.5 × 11.5 Å in the plane. It repeats 13 Å of GaN and 11 Å of amorphous Al₂O₃, with no vacuum. The cell is a periodic stack of 13 Å of GaN(0001), at its own r²SCAN lattice in the plane, and 11 Å of amorphous Al₂O₃, of about 3.2 g/cm³. The channel's two faces have 14 Ga–O, 12 N–Al, 3 N–H and 1 Ga–H bonds. The film has just enough oxygen to close every shell. The learned potentials NEP89 and PET-MAD melted the film and cooled it over about 110 ps, with restraints that kept the faces' chosen bonds, the layers and a small dipole, and hindered its crystallising. It was chosen from several such quenches for a clean gap and a weak field in the channel, in r²SCAN. r²SCAN made and undid 24 defects in it, to let it settle, and relaxed its atoms and its period. A real interface has many local structures, and this is only one model. The disorder of so small a cell leaves a built-in field of about 0.9 V/nm in the film, in HSE06, which shifts its levels with depth. The Al₂O₃ has partly ordered, following the crystal, with its O in five planes, so it is no true glass, though its band edges are taken as the glass's.", "method": "Plane-wave PAW DFT in our DFT code, with waves that fade out about a cutoff of 510 eV and end at 561, the one k-point (¼, ¼, ¼) and 0.01 eV of Gaussian smearing. The meta-GGA r²SCAN and the screened hybrid HSE06 each relaxed all the atoms, at a fixed lattice. The learned potential PET-MAD, which knows no charge, relaxed 118 starts near this site and proposed 31 forms. Rough neutral single points, and then the relaxed states' orbitals, suggested which charges could be stable with the Fermi level between about -0.8 and 4.6 eV on HSE06's scale below. No charge past ±4 was tried, nor past ±2 in a cell that differs from the clean one only by an O atom or an added H. r²SCAN relaxed the likeliest forms, and some that were built by rule, with the charge +2, +1, 0, −1 or −2. In each charge that it held, it also relaxed any new form among the lowest two that another learned potential found from those forms and 32 or more distortions. That search had two rounds, whose starts and forms are counted together, repeats included. The second had more and other distortions, and handed up to twice as many forms to r²SCAN. HSE06 relaxed the lowest of them and further starts, with the charge 0, −1 or −2. Each charge's lowest state was then solved again, in every functional, with a free spin and a search for lower electronic states. A charge counts only if it stays at the defect. Its periodic images are removed by this study's own solution of Komsa and Pasquarello's model, with a Gaussian charge and a fitted dipole between layers of calculated permittivity, lined up at the far atoms. As a check, HSE06 relaxed each state again in a cell of twice the area, without that search. A layer's band edges are calculated apart, in the same functional on a k-mesh, and lined up by the potential at its inner atoms. They are the bulk material's, and lack a thin layer's confinement, though a monolayer's are those of the lone sheet. A crystal's have r²SCAN's shift from spin–orbit coupling, which nothing else has, and a glass's lie in the tails of its bands. No energy has vibrations or temperature.", "known_errors": "Against 10 measured levels of dangling bonds at Si and SiC under SiO₂, HSE06 was 0.58 eV off on average (28% of the gap). That failed our check, as it did no better between like cases than predicting no change. On Si its +1/0 levels were on average 0.31 eV too low (28%), and its 0/−1 levels 0.13 eV too high (12%). On SiC those of a C adatom over a second-layer C, which may not be the measured centre, were 2.01 eV too high (62%). On the hollow site, which was tried afterwards, its +1/0 level was 0.43 eV too low (13%), and its 0/−1 level 0.92 eV too high (28%). Against 46 measured levels of main-group defects in bulk crystals, placed in the middle of such stacks' channels, HSE06 gave a value for 43, and was 0.13 eV off on average (7% of the gap). That missed our marks, but beat predicting no change between like cases. Against 24 measured levels of transition metals placed likewise, HSE06 was 0.18 eV off on average (13% of the gap). That passed our check. Against 9 measured levels in insulators, which are less surely assigned, HSE06 gave a value for 7, and was 0.54 eV off on average (8% of the insulator's calculated gap), mostly too low. That missed our marks, but beat predicting no change between like cases. Against 36 measured valence offsets at insulators, HSE06 was 0.73 eV off on average (36% of their size), mostly too low. That missed our marks, but beat predicting no change between like cases. HSE06's isotropic hyperfine couplings were a median of 22% from 9 measured ones. That missed our marks, but beat predicting no change between like cases. This stack's HSE06 barrier for holes from GaN into amorphous Al₂O₃, at its (0001) face, is 0.65 eV (60%) under the median of 5 laboratories' measurements, which span 1.4 eV. This stack's HSE06 barrier for holes from GaN into amorphous Al₂O₃, at its (000-1) face, is 0.56 eV (28%) under one laboratory's measurement. This stack's HSE06 barrier for electrons from GaN into amorphous Al₂O₃, at its (0001) face, is 0.40 eV (18%) under one laboratory's measurement. A 4×4 k-mesh moved r²SCAN's formation energies of seven defects by up to 0.03 eV (about 1%) in a stack on Si that is 12 Å wide, and a Si vacancy's by 0.18 eV (about 5%) in one of 11 Å. The search for forms had one round unless the method says two, and it can miss a lower one, above all in a glass. After one round, a harder search put some charge over 0.1 eV lower in r²SCAN in 18 of 70 random defects, by 0.55 eV on average (19% of those formation energies) and up to 1.3. After two, a third round did so in 8 of 50 others, by 0.47 eV on average (23% of those formation energies) and up to 1.0. A state with fewer than two unpaired electrons had our DFT code's light search for lower electronic states, and its standard one lowered none of 180 such states. In 139 defects, VASP's r²SCAN levels on the same structures differed by 0.02 eV on average (0.8% of the first layer's HSE06 gap).", "notes": ["The defect may have further levels in its own layer's wider gap, since a charge whose orbital lies in the bands of GaN can't be kept on it here."], "conventions": "Edges, levels and orbitals count from each functional's own valence edge of GaN, where that layer comes nearest to the defect. A formation energy has the Fermi level there, and exchanges atoms with O₂ molecules. Atoms keep their numbers in the clean stack. The near atoms' places count from the defect's centre, with z across the layers. Each is at its periodic image nearest that, so a bond may cross the cell's edge. An IAO charge is an atom's charge in our DFT code's intrinsic atomic orbitals. A distortion includes any shift of whole layers against each other, which so small a cell can exaggerate.", "band_edges_eV": {"HSE06": {"GaN": {"valence": 0.0, "conduction": 3.21}, "amorphous Al₂O₃": {"valence": -0.82, "conduction": 4.62}}, "HISS": {"GaN": {"valence": 0.0, "conduction": 4.06}, "amorphous Al₂O₃": {"valence": -1.06, "conduction": 5.45}}, "TASK": {"GaN": {"valence": 0.0, "conduction": 3.11}, "amorphous Al₂O₃": {"valence": -0.67, "conduction": 5.45}}, "r²SCAN": {"GaN": {"valence": 0.0, "conduction": 2.36}, "amorphous Al₂O₃": {"valence": -0.54, "conduction": 3.83}}, "G₀W₀ from HSE06, in the bulk crystal, on HSE06's scale, with no like correction to the defect's levels": {"known_error": "G₀W₀'s edges aren't shown to be better than the hybrids'. It has no vertex terms or vibrations, its gap of Si is 1.41 eV, or 26% over the 1.12 measured at room temperature, and a start from r²SCAN made seven crystals' gaps 6 to 15% narrower.", "GaN": {"valence": -0.8, "conduction": 3.11}}}, "lowest held charges as the Fermi level rises through the gap of GaN": {"HSE06": ["0", "−2"], "HISS": ["0", "−2"], "TASK": ["0", "−2"], "r²SCAN": ["0", "−2"]}, "charge_transition_levels": [{"charges": "0/−1", "eV": {"HSE06": 1.36, "HISS": 1.76, "TASK": 0.58, "r²SCAN": 0.57}, "against GaN": {"in the gap": ["HSE06", "HISS", "TASK", "r²SCAN"]}, "in_HSE06": {"both_charges_can_be_the_lowest": false, "mass_weighted_distortion_angstrom_root_u": 6.4, "note": "The two charges differ in their bonds, so the distortion and any relaxation energy include that rebonding, which may have a barrier.", "from the edges of GaN, eV": {"over_valence": 1.36, "under_conduction": 1.85}, "from the edges of amorphous Al₂O₃, eV": {"over_valence": 2.18, "under_conduction": 3.26}, "eV in a cell of twice the area": 1.33}}, {"charges": "0/−2", "eV": {"HSE06": 1.02, "HISS": 1.29, "TASK": 0.34, "r²SCAN": 0.44}, "against GaN": {"in the gap": ["HSE06", "HISS", "TASK", "r²SCAN"]}, "in_HSE06": {"both_charges_can_be_the_lowest": true, "mass_weighted_distortion_angstrom_root_u": 9.8, "note": "The two charges differ in their bonds, so the distortion and any relaxation energy include that rebonding, which may have a barrier.", "from the edges of GaN, eV": {"over_valence": 1.02, "under_conduction": 2.19}, "from the edges of amorphous Al₂O₃, eV": {"over_valence": 1.85, "under_conduction": 3.59}, "eV in a cell of twice the area": 1.05}}, {"charges": "−1/−2", "eV": {"HSE06": 0.69, "HISS": 0.81, "TASK": 0.1, "r²SCAN": 0.31}, "against GaN": {"in the gap": ["HSE06", "HISS", "TASK", "r²SCAN"]}, "in_HSE06": {"both_charges_can_be_the_lowest": false, "mass_weighted_distortion_angstrom_root_u": 7.4, "note": "The two charges differ in their bonds, so the distortion and any relaxation energy include that rebonding, which may have a barrier.", "from the edges of GaN, eV": {"over_valence": 0.69, "under_conduction": 2.52}, "from the edges of amorphous Al₂O₃, eV": {"over_valence": 1.52, "under_conduction": 3.92}, "at the fixed atoms of charge −1": {"vertical_level_eV": 3.37, "relaxation_energy_eV": 2.68}, "eV in a cell of twice the area": 0.76}}], "U = E(q+1) + E(q−1) − 2E(q), in eV, by q": {"−1": {"HSE06": -0.66, "HISS": -0.96, "TASK": -0.48, "r²SCAN": -0.26}}, "charge_states": [{"charge": "0", "formation_energy_eV": {"HSE06": 0.64, "HISS": 0.62, "r²SCAN": 0.5}, "in_HSE06": {"net_spin_moment_mu_B": 0, "atoms": [{"atom": "O286", "bonds_angstrom": {"O217": 1.45, "Al178": 1.954, "Al276": 1.964}, "bond_angles_degrees": [102.9, 105.3, 135.5], "iao_charge": -0.43}, {"atom": "O177", "bonds_angstrom": {"Al214": 1.787, "Al255": 1.919, "Al174": 2.043}, "bond_angles_degrees": [89.4, 128.0, 142.0], "iao_charge": -0.88, "iao_charge_in_the_clean_stack": -0.92}, {"atom": "Al200", "bonds_angstrom": {"O162": 1.794, "O278": 1.831, "O157": 1.867, "O161": 1.912, "O232": 1.932}, "iao_charge": 1.31, "iao_charge_in_the_clean_stack": 1.29}], "new_bonds_angstrom": {"O155–Al228": 2.25, "Al174–O177": 2.04, "Al178–O286": 1.95, "O217–O286": 1.45, "Al276–O286": 1.96}, "broken_bonds_angstrom": {"O177–Al200": 2.68}, "largest_move_of_a_host_atom_angstrom": {"within 5 Å": 0.61, "beyond": 0.26}, "included_correction_for_periodic_images_eV": 0.0, "near_atoms_angstrom": {"O286": [0.0, 0.0, 0.0], "O217": [0.56, -1.03, 0.86], "Al178": [0.41, 1.7, 0.88], "Al276": [0.26, -0.75, -1.8], "O207": [2.13, 0.94, 0.92], "O234": [-0.9, -2.07, -1.09], "Al209": [-0.63, -2.37, 0.65], "Al174": [2.42, -0.75, 0.41], "O197": [0.12, 2.48, -0.67], "O170": [-1.28, 1.61, 1.56], "O206": [1.95, -1.13, -1.26], "O267": [-2.54, 0.36, -0.78], "Al262": [-2.43, 0.33, 1.13], "O233": [-2.13, -1.44, 1.07], "O154": [-0.37, 0.69, -2.7], "Al275": [-1.47, 2.04, -1.84], "Al189": [-2.71, -1.52, -0.94], "Al214": [3.56, -1.17, -2.0], "O177": [4.27, -0.64, -0.44], "O278": [3.72, 2.28, -0.94], "O157": [3.46, 0.32, -2.94], "Al200": [4.77, 1.38, -2.14], "O232": [-5.18, 1.35, -0.95], "Al255": [-5.59, 0.04, 0.33], "O161": [-5.47, 0.18, -2.97], "O162": [4.8, 2.93, -3.03]}}, "change of HSE06's formation energy in a cell of twice the area, eV": 0.0, "higher_forms_without_the_electronic_search": {"r²SCAN": [{"eV_higher": 0.28, "net_spin_moment_mu_B": 0, "new_bonds_angstrom": {"Al178–O286": 1.89, "O197–O286": 1.5, "Al275–O286": 1.93}, "broken_bonds_angstrom": {"O197–Al275": 2.91}}, {"eV_higher": 0.78, "net_spin_moment_mu_B": 0, "new_bonds_angstrom": {"O154–O286": 1.47, "O217–Al276": 2.07, "Al276–O286": 1.76}, "broken_bonds_angstrom": {"O154–Al276": 2.64}}, {"eV_higher": 0.92, "net_spin_moment_mu_B": 0, "new_bonds_angstrom": {"Ga142–O286": 2.2, "O157–O286": 1.51, "Al214–O238": 1.99, "Al276–O286": 1.91}}, {"eV_higher": 1.02, "net_spin_moment_mu_B": 0, "new_bonds_angstrom": {"Al174–O286": 1.94, "O206–O286": 1.52, "Al276–O286": 1.79}, "broken_bonds_angstrom": {"O206–Al276": 2.58}}, {"eV_higher": 1.22, "net_spin_moment_mu_B": 0, "new_bonds_angstrom": {"O155–Al228": 2.02, "Al178–O217": 2.13, "O212–Al228": 2.09, "Al218–O286": 2.01, "Al228–O286": 1.91, "O278–O286": 1.47}, "broken_bonds_angstrom": {"O177–Al200": 2.87, "Al228–O278": 2.68}}]}}, {"charge": "−1", "formation_energy_eV": {"HSE06": 1.99, "HISS": 2.38, "r²SCAN": 1.07}, "in_HSE06": {"net_spin_moment_mu_B": 1, "atoms": [{"atom": "O286", "bonds_angstrom": {"Al276": 1.841, "Al178": 1.868, "Al174": 2.204}, "bond_angles_degrees": [89.3, 91.4, 146.0], "iao_charge": -0.66}, {"atom": "O217", "bonds_angstrom": {"Al209": 1.711, "Al174": 1.738}, "bond_angles_degrees": [123.9], "iao_charge": -0.74, "iao_charge_in_the_clean_stack": -0.94}], "new_bonds_angstrom": {"Al174–O286": 2.2, "Al178–O286": 1.87, "Al276–O286": 1.84}, "largest_move_of_a_host_atom_angstrom": {"within 5 Å": 0.64, "beyond": 0.19}, "hirshfeld_spins": {"O286": 0.51, "O217": 0.39}, "hyperfine_couplings_MHz": [{"atom": "O286", "isotope": "O-17", "isotropic": -84.7, "principal_values": [-268.3, 6.7, 7.5]}, {"atom": "O217", "isotope": "O-17", "isotropic": -58.5, "principal_values": [-202.2, 12.5, 14.2]}, {"atom": "O197", "isotope": "O-17", "isotropic": -14.1, "principal_values": [-26.5, -8.0, -7.9]}, {"atom": "Al209", "isotope": "Al-27", "isotropic": -16.2, "principal_values": [-18.0, -16.3, -14.4]}], "localised_orbitals": [{"eV": 2.7, "spin": "down", "filling": 0.0, "share_on_the_near_atoms": 0.94, "largest_shares": {"O286": 0.47, "O217": 0.37}}], "included_correction_for_periodic_images_eV": 0.1, "near_atoms_angstrom": {"O286": [0.01, 0.17, -0.13], "Al276": [0.25, -0.7, -1.73], "O217": [0.32, -1.26, 1.39], "Al178": [0.37, 1.71, 0.87], "Al174": [1.83, -0.81, 0.64], "O234": [-0.91, -2.05, -1.04], "O207": [2.06, 0.89, 1.08], "O206": [1.94, -1.18, -1.08], "Al209": [-0.78, -2.38, 0.72], "O170": [-1.31, 1.63, 1.57], "O197": [0.15, 2.58, -0.65], "Al262": [-2.42, 0.33, 1.12], "O267": [-2.56, 0.34, -0.78], "O154": [-0.33, 0.73, -2.72], "O233": [-2.27, -1.45, 1.1], "Al275": [-1.4, 2.09, -1.86], "Al189": [-2.75, -1.52, -0.95]}}, "change of HSE06's formation energy in a cell of twice the area, eV": -0.02, "higher_forms_without_the_electronic_search": {"HSE06": [{"eV_higher": 0.21, "net_spin_moment_mu_B": 1, "new_bonds_angstrom": {"Al178–O286": 1.87, "Al275–O286": 1.99, "Al276–O286": 1.96}, "broken_bonds_angstrom": {"O197–Al275": 3.04}}], "r²SCAN": [{"eV_higher": 0.15, "net_spin_moment_mu_B": 1, "new_bonds_angstrom": {"Al178–O286": 1.88, "Al275–O286": 1.99, "Al276–O286": 1.96}, "broken_bonds_angstrom": {"O197–Al275": 3.07}}]}}, {"charge": "−2", "formation_energy_eV": {"HSE06": 2.69, "HISS": 3.19, "r²SCAN": 1.38}, "in_HSE06": {"net_spin_moment_mu_B": 0, "atoms": [{"atom": "O286", "bonds_angstrom": {"Al178": 1.726, "Al276": 1.774, "Al174": 1.897}, "bond_angles_degrees": [95.7, 96.3, 138.5], "iao_charge": -0.94}, {"atom": "Al178", "bonds_angstrom": {"O197": 1.714, "O286": 1.726, "O170": 1.785, "O207": 1.826}, "bond_angles_degrees": [87.1, 101.4, 101.4, 108.8, 120.2, 127.5], "iao_charge": 1.38, "iao_charge_in_the_clean_stack": 1.37}, {"atom": "O281", "bonds_angstrom": {"Al248": 1.753, "Al273": 1.777, "Al194": 1.964}, "bond_angles_degrees": [98.0, 101.4, 133.0], "iao_charge": -0.92, "iao_charge_in_the_clean_stack": -0.9}, {"atom": "Al224", "bonds_angstrom": {"O205": 1.813, "O172": 1.819, "O169": 1.861, "O217": 1.926, "O235": 2.059}, "iao_charge": 1.33, "iao_charge_in_the_clean_stack": 1.32}, {"atom": "O245", "bonds_angstrom": {"Al280": 1.692, "Al223": 1.706}, "bond_angles_degrees": [133.7], "iao_charge": -0.94, "iao_charge_in_the_clean_stack": -0.89}, {"atom": "O267", "bonds_angstrom": {"Al189": 1.88, "Al262": 1.905, "Al211": 1.912}, "bond_angles_degrees": [87.2, 94.6, 140.9], "iao_charge": -0.87, "iao_charge_in_the_clean_stack": -0.86}, {"atom": "Al275", "bonds_angstrom": {"O151": 1.867, "O165": 1.873, "O176": 1.93, "O154": 1.948, "O197": 1.949}, "iao_charge": 1.3, "iao_charge_in_the_clean_stack": 1.28}], "new_bonds_angstrom": {"Al174–O286": 1.9, "Al178–O286": 1.73, "Al194–O281": 1.96, "O217–Al224": 1.93, "Al276–O286": 1.77}, "broken_bonds_angstrom": {"Al178–O281": 3.06, "Al224–O245": 2.85, "O267–Al275": 2.42}, "largest_move_of_a_host_atom_angstrom": {"within 5 Å": 1.17, "beyond": 0.34}, "included_correction_for_periodic_images_eV": 0.28, "near_atoms_angstrom": {"O286": [0.09, -0.03, -0.21], "Al178": [0.28, 1.51, 0.55], "Al174": [1.7, -0.79, 0.46], "Al276": [0.21, -0.74, -1.83], "O217": [0.65, -1.64, 1.63], "O207": [1.94, 0.96, 1.05], "O170": [-1.19, 1.59, 1.56], "O234": [-0.89, -2.14, -1.01], "Al209": [-0.64, -2.37, 0.78], "O206": [1.94, -1.2, -1.25], "O267": [-2.53, 0.32, -0.76], "O197": [0.09, 2.56, -0.79], "Al262": [-2.42, 0.32, 1.14], "O233": [-2.16, -1.45, 1.12], "O154": [-0.36, 0.71, -2.78], "Al275": [-1.42, 2.11, -1.94], "Al189": [-2.69, -1.55, -0.9], "O169": [2.94, -1.87, 1.26], "O205": [1.1, -0.55, 3.74], "Al224": [2.08, -1.83, 2.91], "O176": [-2.61, 2.99, -0.69], "Al273": [1.39, 1.21, 3.9], "O281": [1.35, 2.8, 3.11], "Al211": [-3.82, 0.44, -2.17], "O165": [-2.94, 1.75, -2.97], "O151": [-0.82, 3.62, -2.86], "O172": [1.61, -3.52, 3.4], "O235": [3.98, -1.31, 3.51], "Al248": [0.51, 4.29, 3.46], "Al194": [3.22, 3.32, 3.45], "O245": [2.42, -2.08, 5.72], "Al223": [1.69, -3.57, 6.09], "Al280": [3.88, -1.35, 6.16]}}, "change of HSE06's formation energy in a cell of twice the area, eV": 0.04, "higher_forms_without_the_electronic_search": {"r²SCAN": [{"eV_higher": 0.15, "net_spin_moment_mu_B": 0, "new_bonds_angstrom": {"Al174–O286": 1.89, "Al178–O286": 1.83, "O217–Al224": 1.9, "Al276–O286": 1.8}, "broken_bonds_angstrom": {"Al224–O245": 2.81}}, {"eV_higher": 0.21, "net_spin_moment_mu_B": 0, "new_bonds_angstrom": {"Al178–O286": 1.72, "Al194–O281": 1.93, "Al214–O238": 2.07, "O215–Al222": 2.28, "Al275–O286": 1.92, "Al276–O286": 1.81}, "broken_bonds_angstrom": {"Al178–O281": 3.03, "O197–Al275": 3.33, "Al220–O282": 2.56, "O238–Al279": 2.35}}, {"eV_higher": 0.27, "net_spin_moment_mu_B": 0, "new_bonds_angstrom": {"O157–Al276": 2.0, "Al174–O286": 2.08, "Al178–O286": 1.74, "Al194–O281": 1.92, "Al195–O217": 2.01, "O215–Al222": 2.18, "O246–Al262": 2.22, "Al276–O286": 1.78}, "broken_bonds_angstrom": {"O157–Al200": 2.77, "Al178–O281": 3.42, "Al189–O246": 3.09, "Al220–O282": 2.77, "O234–Al276": 3.06, "O267–Al275": 2.83}}, {"eV_higher": 0.41, "net_spin_moment_mu_B": 0, "new_bonds_angstrom": {"O155–Al228": 2.29, "Al174–O286": 1.86, "Al178–O217": 2.13, "Al178–O286": 1.84, "Al194–O281": 1.92, "O206–Al283": 1.88, "Al276–O286": 1.69}, "broken_bonds_angstrom": {"Al178–O281": 3.39, "O206–Al276": 3.31}}, {"eV_higher": 0.87, "net_spin_moment_mu_B": 0, "new_bonds_angstrom": {"O155–Al213": 1.99, "Al174–O181": 1.87, "Al174–O238": 2.02, "Al178–O286": 1.72, "O180–Al283": 2.0, "Al194–O281": 1.88, "O207–Al273": 2.22, "Al209–O286": 2.11, "O217–Al224": 1.84, "Al276–O286": 1.77, "Al283–O284": 2.28}, "broken_bonds_angstrom": {"Al174–O207": 4.1, "Al178–O281": 3.35, "Al224–O245": 3.01}}]}}], "to_add_to_HSE06's_formation_energies_eV": {"with O from amorphous Al₂O₃ that is in equilibrium with the element Al": 5.0}, "charges_tried_and_not_held": {"r²SCAN": {"+2": "a hole lay in the stack's own filled states, wholly or in part"}}, "agreement_of_the_functionals": {"formation_energies_of_one_sign": "3 of 3"}, "run_times": ["r²SCAN relaxation in our DFT code, 29 runs (285 to 286 atoms): 92 to 985 s each on 16 vCPUs (AMD EPYC, Intel Xeon).", "search of the defect's forms with the learned potential PET-MAD, 2 runs (286 atoms): 546 to 836 s each on 16 vCPUs (Intel Xeon).", "r²SCAN single point with a search for lower states in our DFT code, 4 runs (285 to 286 atoms): 141 to 586 s each on 16 vCPUs (AMD EPYC, Intel Xeon).", "r²SCAN rough single points on the proposed forms in our DFT code, 8 runs (286 atoms): 121 to 334 s each on 16 vCPUs (AMD EPYC, Intel Xeon).", "relaxations with a learned potential, and not DFT, 6 runs (286 atoms): 7 to 23 s each on one shared H100.", "HSE06 relaxation in our DFT code, 3 runs (285 to 286 atoms): 342 to 1,588 s each on 16 vCPUs (AMD EPYC, Intel Xeon).", "HSE06 single point with a search for lower states in our DFT code (285 atoms): 611 s on 32 vCPUs (AMD EPYC).", "HSE06 relaxation in our DFT code, 2 runs (286 atoms): 446 to 516 s each on 32 vCPUs (AMD EPYC).", "HSE06 single point with a search for lower states in our DFT code, 4 runs (286 atoms): 40 to 49 s each on one H100.", "HISS single point with a search for lower states in our DFT code, 3 runs (286 atoms): 54 to 64 s each on one H100.", "HISS single point with a search for lower states in our DFT code (285 atoms): 607 s on 32 vCPUs (AMD EPYC).", "TASK single point with a search for lower states in our DFT code, 3 runs (285 to 286 atoms): 132 to 300 s each on 16 vCPUs (AMD EPYC, AMD EPYC 9755).", "TASK single point with a search for lower states in our DFT code (286 atoms): 13 s on one H100.", "HSE06 relaxation in our DFT code (570 atoms): 684 s on 60 vCPUs (Intel Xeon).", "HSE06 relaxation in our DFT code, 3 runs (571 atoms): 42 to 107 s each on one H100."]}